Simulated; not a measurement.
{"material": "amorphous SiO₂/largely crystalline HfO₂ with an oxide layer of 75% Ta and 25% Pm", "family": "dipole layers between amorphous silica and largely crystalline hafnia", "design": {"dopant": "Pm", "codopant": "Ta", "share": 75}, "added_cations_1e14_per_cm2": {"Pm": 1.81, "Ta": 5.44}, "method": "Learned potentials made this structure. NEP89 quenched the two films, and PET-MAD relaxed them, and then, with every mass set to 25 u, melted the middle of the stack at 5000 K, held it at 3200 K for 4.5 ps, cooled it to 1400 K in 9 ps and then to 100 K, and relaxed it. r²SCAN in our DFT code at 500 eV (PAW, Γ point, dipole correction) then relaxed it for up to 12 steps, towards 0.12 eV/Å. Atoms tagged 0 stayed where the potentials put them, and those tagged 2 moved as one body. The undoped stacks' and crystalline oxides' values were calculated beforehand in our DFT code, with the same PAW files. A threshold shift is the vacuum step of a blank, which is the same stack with a layer of HfO₂, less this stack's. The learned potential is poor for open 4f shells, so it melted La in place of Pm, and only the DFT relaxation tells the two apart. There Pm is trivalent, with its 4f electrons held in the core, so their levels are left out of the gap.", "check_against_measurements": "This method missed its check: for six elements, differences between mean shifts were 0.32 V off, where 0.25 was allowed and predicting no change gives 0.44. That supports a large change's direction, and not its size. The other quantities are unchecked. No measured shift was compared for Pm.", "limits": "There is no silicon channel, gate metal or fixed charge, and the layer was put at the interface by hand. The potentials have no explicit long-range electrostatics. PET-MAD's energies favour large dipoles more than r²SCAN's do, so it probably exaggerates differences between layers. The slab's free faces can set its gap. The melt's height is fixed by an assumed volume for each oxide, which the added thickness mostly repeats.", "note": "This is one small glass. Its step scatters from glass to glass by 0.6 to 1.2 V, depending on the layer, so only the mean of many is a prediction. A state's shares are as our DFT code divides it among the atoms, and another division would give other shares.", "caution": "Some of these results are doubtful; see the notes after them.", "zero_of_the_shifts": "The blank only adds HfO₂ to HfO₂, which should shift nothing, yet its vacuum step lies 0.26 ± 0.05 V from that of the stack with no layer, for an unknown cause. So the zero of these shifts is unsure by about that much, and those from the blank were mostly more negative than the measured ones. This layer's mean shift is negative from the blank and positive from the stack with no layer, so the calculation doesn't show which way it moves a threshold.", "threshold_shift_of_all_cells_V": {"mean": -0.23, "standard_error": 0.068, "cells": 128, "mean_from_the_stack_with_no_layer": 0.035}, "r2SCAN": {"vacuum_step_hafnia_less_silica_eV": -0.416, "slab_gap_eV": 3.508, "highest_filled_state_shares": {"O": 0.95, "Si": 0.0, "Hf": 0.05, "Ta": 0.0, "Pm": 0.0}, "lowest_empty_state_shares": {"O": 0.35, "Si": 0.01, "Hf": 0.03, "Ta": 0.6, "Pm": 0.01}, "threshold_shift_V": -0.5, "largest_force_left_eV_per_angstrom": 0.106, "dopants": {"Pm": {"effective_coordination_number": 4.94, "oxygen_bond_angstrom": 2.333, "share_of_its_oxygens_on_Si": 0.36, "share_of_its_oxygens_on_Hf": 0.27}, "Ta": {"effective_coordination_number": 4.7, "oxygen_bond_angstrom": 1.925, "share_of_its_oxygens_on_Si": 0.15, "share_of_its_oxygens_on_Hf": 0.62}}, "Si_O_Si_bridges": 44, "oxygens_on_one_Si": 8, "O_O_bonds": 0}, "structure_from_the_learned_potentials": {"cell_angstrom": [10.5, 10.5, 30.0], "elements": "O O O O O O O O O O Si O O Si O Si O Si Si Si O O Si O Si Si O O O O O O O O O Si Si Si Si O O O O Si Si Si Si O O O O O O Si O Si Si Si O Si Si O O O Si O O O O O O O O O Hf O O Hf O O O O Hf Hf O Hf Hf O O O O O O O Hf Hf Hf O O O Hf O O O O Hf O O O O O Hf Hf O O O O Hf O O O Hf Hf O O Hf Hf O O O Hf O Hf O O Hf Hf O Hf O Hf O O O O Ta Pm O Ta Ta O Ta Pm O O Ta O O O O O O O Ta O O O O O O", "tags": "11111101011001100110110011000111111010000000110010101101010001010100000021221212222211112112111112211221111222121222221121212211222221111121221111111111111111111111111111", "positions_angstrom": [[1.327, 7.006, 11.998], [3.537, 5.92, 12.684], [8.741, 9.883, 10.54], [0.833, 10.346, 10.763], [9.858, 3.671, 10.342], [8.247, 4.488, 16.202], [4.453, 9.65, 6.937], [1.791, 0.08, 13.347], [8.537, 1.467, 6.489], [9.411, 6.115, 11.273], [2.414, 5.848, 11.49], [7.376, 3.233, 5.176], [0.946, 4.693, 7.178], [6.506, 3.202, 13.479], [5.784, 0.067, 10.741], [6.876, 3.673, 9.099], [5.668, 2.308, 6.701], [6.028, 0.298, 12.335], [0.908, 3.269, 10.571], [7.638, 4.477, 6.217], [7.512, 4.708, 10.149], [6.97, 2.122, 9.578], [7.037, 1.801, 5.961], [3.736, 7.984, 8.996], [0.814, 0.651, 12.192], [10.103, 10.163, 9.708], [4.227, 7.091, 6.59], [0.634, 2.072, 6.769], [2.06, 8.692, 7.071], [9.541, 8.391, 12.511], [1.569, 4.522, 11.341], [3.275, 5.89, 10.11], [7.353, 9.929, 12.782], [3.153, 3.673, 15.587], [5.737, 3.038, 14.872], [10.15, 5.696, 7.201], [5.977, 6.972, 15.387], [1.544, 3.213, 7.507], [5.978, 0.838, 9.348], [6.539, 0.26, 5.584], [0.088, 8.867, 8.903], [5.784, 6.479, 8.566], [7.687, 3.846, 7.715], [4.573, 2.698, 7.827], [5.191, 5.947, 12.525], [4.602, 6.771, 9.677], [0.469, 8.68, 7.321], [9.09, 5.178, 6.076], [5.412, 6.788, 11.12], [5.279, 3.87, 8.741], [4.794, 10.161, 13.123], [10.352, 9.984, 6.545], [1.125, 2.152, 11.698], [8.824, 9.795, 12.158], [9.738, 0.863, 8.676], [10.202, 6.942, 12.39], [5.798, 6.813, 6.959], [9.095, 5.076, 10.1], [4.536, 1.378, 8.783], [9.944, 0.983, 7.075], [3.575, 8.362, 7.407], [5.593, 6.92, 13.759], [6.461, 5.6, 6.13], [2.807, 9.884, 15.84], [6.073, 9.755, 6.8], [4.687, 5.854, 19.142], [9.519, 5.755, 8.695], [6.605, 8.215, 6.648], [3.15, 3.108, 7.166], [6.627, 10.364, 8.216], [1.504, 2.949, 9.095], [10.481, 7.232, 6.804], [4.647, 1.437, 23.007], [9.193, 2.385, 17.235], [1.145, 8.158, 24.397], [1.142, 9.412, 22.813], [6.107, 5.753, 21.356], [6.394, 5.574, 23.296], [8.212, 0.831, 19.229], [1.147, 6.687, 23.009], [6.393, 4.199, 24.766], [8.141, 9.414, 22.814], [9.894, 5.576, 23.296], [4.646, 2.907, 24.398], [4.85, 2.378, 20.021], [1.538, 9.525, 20.656], [10.416, 1.486, 18.815], [9.371, 7.698, 20.575], [8.144, 6.69, 23.006], [5.486, 5.635, 16.138], [6.329, 10.158, 17.433], [1.148, 4.161, 22.817], [6.446, 0.094, 21.015], [0.894, 5.68, 19.123], [4.885, 4.428, 20.449], [3.073, 1.73, 19.104], [0.882, 4.306, 20.645], [2.896, 1.759, 24.824], [2.894, 4.2, 24.775], [1.612, 0.253, 19.054], [8.231, 3.888, 18.311], [9.89, 1.76, 24.824], [2.896, 7.011, 24.824], [6.735, 8.077, 20.425], [8.108, 3.374, 13.789], [4.997, 3.738, 16.55], [1.563, 2.505, 20.24], [6.394, 9.451, 24.772], [8.145, 1.442, 22.998], [4.645, 6.689, 23.005], [3.778, 8.255, 18.042], [9.892, 0.324, 23.297], [4.934, 9.026, 20.778], [6.393, 7.008, 24.823], [9.894, 7.01, 24.822], [4.65, 9.413, 22.811], [4.642, 4.162, 22.815], [2.894, 0.325, 23.296], [10.489, 0.18, 17.064], [6.456, 2.826, 17.73], [1.144, 1.437, 23.013], [6.216, 1.158, 18.964], [4.646, 8.158, 24.396], [9.728, 5.311, 21.267], [2.895, 9.451, 24.765], [8.144, 2.908, 24.393], [8.265, 9.578, 20.466], [3.153, 8.06, 20.693], [8.145, 4.166, 22.811], [6.399, 1.757, 24.821], [8.144, 8.159, 24.397], [9.893, 4.202, 24.768], [6.397, 0.322, 23.296], [2.853, 5.139, 20.92], [5.907, 4.516, 12.645], [2.892, 6.66, 19.072], [7.915, 6.074, 20.637], [10.001, 7.216, 16.78], [1.144, 2.91, 24.401], [3.525, 3.659, 18.184], [2.895, 5.572, 23.301], [9.889, 9.452, 24.769], [1.366, 2.471, 17.671], [3.028, 0.185, 21.219], [0.241, 1.869, 14.887], [1.981, 4.174, 16.883], [8.401, 9.46, 16.341], [8.621, 5.91, 18.688], [9.369, 5.915, 15.611], [9.013, 2.504, 15.324], [9.755, 0.516, 12.679], [4.439, 9.726, 17.191], [3.402, 8.753, 13.839], [1.202, 8.183, 19.076], [9.952, 6.233, 13.836], [1.002, 0.149, 15.495], [5.193, 8.397, 15.728], [0.013, 9.29, 14.92], [9.776, 3.32, 19.5], [6.256, 1.885, 12.563], [7.052, 4.223, 19.858], [4.592, 10.295, 19.22], [4.123, 1.181, 17.344], [10.067, 7.328, 18.799], [8.9, 8.874, 18.525], [10.109, 10.46, 20.938], [0.279, 4.666, 15.963], [7.617, 7.126, 15.504], [2.521, 5.936, 17.169], [8.076, 0.993, 15.209]]}, "structure_after_r2SCAN": {"cell_angstrom": [10.5, 10.5, 30.0], "elements": "O O O O O O O O O O Si O O Si O Si O Si Si Si O O Si O Si Si O O O O O O O O O Si Si Si Si O O O O Si Si Si Si O O O O O O Si O Si Si Si O Si Si O O O Si O O O O O O O O O Hf O O Hf O O O O Hf Hf O Hf Hf O O O O O O O Hf Hf Hf O O O Hf O O O O Hf O O O O O Hf Hf O O O O Hf O O O Hf Hf O O Hf Hf O O O Hf O Hf O O Hf Hf O Hf O Hf O O O O Ta Pm O Ta Ta O Ta Pm O O Ta O O O O O O O Ta O O O O O O", "tags": "11111101011001100110110011000111111010000000110010101101010001010100000021221212222211112112111112211221111222121222221121212211222221111121221111111111111111111111111111", "positions_angstrom": [[1.275, 7.049, 11.919], [3.494, 6.044, 12.669], [8.688, 9.925, 10.501], [0.805, 10.363, 10.743], [9.864, 3.696, 10.349], [8.107, 4.752, 16.142], [4.453, 9.65, 6.937], [1.7, 0.082, 13.329], [8.537, 1.467, 6.489], [9.367, 6.164, 11.248], [2.389, 5.898, 11.472], [7.376, 3.233, 5.176], [0.946, 4.693, 7.178], [6.468, 3.346, 13.414], [5.771, 0.105, 10.752], [6.876, 3.673, 9.099], [5.668, 2.308, 6.701], [6.018, 0.435, 12.333], [0.916, 3.296, 10.572], [7.638, 4.477, 6.217], [7.506, 4.707, 10.147], [6.978, 2.118, 9.549], [7.037, 1.801, 5.961], [3.736, 7.984, 8.996], [0.774, 0.684, 12.156], [10.074, 10.158, 9.703], [4.227, 7.091, 6.59], [0.634, 2.072, 6.769], [2.06, 8.692, 7.071], [9.54, 8.492, 12.424], [1.573, 4.554, 11.336], [3.284, 5.892, 10.105], [7.322, 10.033, 12.784], [3.062, 3.978, 15.412], [5.669, 3.166, 14.786], [10.15, 5.696, 7.201], [5.884, 7.202, 15.328], [1.544, 3.213, 7.507], [5.978, 0.838, 9.348], [6.539, 0.26, 5.584], [0.088, 8.867, 8.903], [5.784, 6.479, 8.566], [7.687, 3.846, 7.715], [4.573, 2.698, 7.827], [5.142, 6.1, 12.515], [4.602, 6.783, 9.671], [0.469, 8.68, 7.321], [9.09, 5.178, 6.076], [5.392, 6.894, 11.099], [5.279, 3.87, 8.741], [4.767, 10.406, 13.16], [10.352, 9.984, 6.545], [1.156, 2.171, 11.683], [8.775, 9.88, 12.124], [9.738, 0.863, 8.676], [10.162, 7.028, 12.333], [5.798, 6.813, 6.959], [9.084, 5.09, 10.106], [4.536, 1.378, 8.783], [9.944, 0.983, 7.075], [3.575, 8.362, 7.407], [5.516, 7.139, 13.701], [6.461, 5.6, 6.13], [2.664, 10.02, 15.788], [6.073, 9.755, 6.8], [4.529, 6.058, 19.018], [9.519, 5.755, 8.695], [6.605, 8.215, 6.648], [3.15, 3.108, 7.166], [6.627, 10.364, 8.216], [1.504, 2.949, 9.095], [10.481, 7.232, 6.804], [4.5, 1.764, 22.898], [9.096, 2.666, 17.168], [0.997, 8.485, 24.288], [0.995, 9.739, 22.704], [5.954, 6.066, 21.242], [6.246, 5.9, 23.187], [8.072, 1.118, 19.114], [1.0, 7.013, 22.9], [6.246, 4.526, 24.658], [7.993, 9.741, 22.705], [9.747, 5.902, 23.187], [4.499, 3.233, 24.289], [4.711, 2.665, 19.885], [1.402, 9.805, 20.551], [10.286, 1.744, 18.741], [9.231, 7.992, 20.509], [7.996, 7.016, 22.897], [5.391, 5.844, 16.037], [6.217, 10.369, 17.341], [1.0, 4.488, 22.708], [6.292, 0.398, 20.896], [0.747, 5.982, 19.075], [4.76, 4.695, 20.378], [2.942, 1.984, 18.97], [0.74, 4.581, 20.558], [2.749, 2.086, 24.715], [2.746, 4.527, 24.666], [1.484, 0.515, 18.949], [8.096, 4.152, 18.25], [9.742, 2.087, 24.715], [2.749, 7.337, 24.715], [6.582, 8.389, 20.323], [8.057, 3.565, 13.739], [4.891, 3.939, 16.413], [1.475, 2.808, 20.107], [6.246, 9.777, 24.663], [7.997, 1.769, 22.889], [4.497, 7.016, 22.896], [3.69, 8.488, 18.0], [9.744, 0.651, 23.188], [4.774, 9.338, 20.681], [6.246, 7.335, 24.714], [9.747, 7.337, 24.713], [4.503, 9.74, 22.702], [4.494, 4.488, 22.706], [2.746, 0.651, 23.187], [10.317, 0.385, 17.01], [6.348, 3.083, 17.631], [0.996, 1.764, 22.904], [6.078, 1.43, 18.843], [4.498, 8.485, 24.287], [9.59, 5.61, 21.163], [2.747, 9.778, 24.656], [7.997, 3.235, 24.284], [8.113, 9.87, 20.359], [3.015, 8.346, 20.603], [7.997, 4.493, 22.702], [6.252, 2.084, 24.712], [7.996, 8.486, 24.288], [9.745, 4.529, 24.659], [6.249, 0.648, 23.187], [2.715, 5.436, 20.815], [5.865, 4.675, 12.617], [2.758, 6.909, 19.004], [7.773, 6.361, 20.55], [9.885, 7.45, 16.728], [0.997, 3.237, 24.292], [3.42, 3.882, 17.998], [2.748, 5.899, 23.192], [9.742, 9.778, 24.66], [1.258, 2.686, 17.546], [2.898, 0.46, 21.108], [0.164, 2.015, 14.814], [1.893, 4.388, 16.75], [8.287, 9.677, 16.32], [8.494, 6.164, 18.619], [9.256, 6.142, 15.565], [8.945, 2.694, 15.271], [9.703, 0.622, 12.596], [4.324, 9.96, 17.121], [3.411, 8.983, 13.87], [1.065, 8.472, 18.971], [9.886, 6.382, 13.792], [0.834, 0.281, 15.448], [5.044, 8.591, 15.658], [-0.256, 9.502, 14.868], [9.656, 3.584, 19.428], [6.278, 2.031, 12.476], [6.915, 4.483, 19.79], [4.425, 10.598, 19.104], [4.016, 1.422, 17.189], [9.939, 7.589, 18.743], [8.741, 9.124, 18.45], [9.972, 10.772, 20.799], [0.139, 4.864, 15.903], [7.504, 7.424, 15.48], [2.35, 6.158, 17.108], [8.001, 1.186, 15.191]]}, "notes_on_the_results": {"known_limit": "Where our DFT code holds a lanthanide's 4f shell in the core, it uses pslibrary's PAW files with an added f projector. That projector was set by agreement with VASP, so a repeat in VASP isn't wholly independent. "}, "run_times": ["melt and quench of 2 cells with the learned potential PET-MAD, 64 runs (170 atoms): 2,063 to 6,745 s each on 4 vCPUs (AMD EPYC, Intel Xeon).", "r²SCAN relaxation in our DFT code, 128 runs (170 atoms): 132 to 729 s each on 16 vCPUs (AMD EPYC, Intel Xeon).", "HSE06 single point in our DFT code, 4 runs (170 atoms): 686 to 1,830 s each on 16 vCPUs (AMD EPYC, Intel Xeon)."]}